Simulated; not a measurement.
{"material": "amorphous SiO₂/largely crystalline HfO₂ with an oxide layer of 75% Ba and 25% Yb", "family": "dipole layers between amorphous silica and largely crystalline hafnia", "design": {"dopant": "Yb", "codopant": "Ba", "share": 75}, "added_cations_1e14_per_cm2": {"Ba": 5.44, "Yb": 1.81}, "method": "Learned potentials made this structure. NEP89 quenched the two films, and PET-MAD relaxed them, and then, with every mass set to 25 u, melted the middle of the stack at 5000 K, held it at 3200 K for 4.5 ps, cooled it to 1400 K in 9 ps and then to 100 K, and relaxed it. r²SCAN in VASP at 420 eV (PAW, Γ point, dipole correction) then relaxed it for up to 12 steps, towards 0.12 eV/Å. Atoms tagged 0 stayed where the potentials put them, and those tagged 2 moved as one body. A threshold shift is the vacuum step of a blank, which is the same stack with a layer of HfO₂, less this stack's. The learned potential is poor for open 4f shells, so it melted Lu in place of Yb, and only the DFT relaxation tells the two apart. There Yb is trivalent, with its 4f electrons held in the core, so their levels are left out of the gap. Our DFT code has no PAW file of Eu, Gd or Yb with 4f in the core, so VASP calculated these cells. The undoped ones are our DFT code's.", "check_against_measurements": "This method missed its check: for six elements, differences between mean shifts were 0.32 V off, where 0.25 was allowed and predicting no change gives 0.44. That supports a large change's direction, and not its size. The other quantities are unchecked. No measured shift was compared for Ba. No measured shift was compared for Yb.", "limits": "There is no silicon channel, gate metal or fixed charge, and the layer was put at the interface by hand. The potentials have no explicit long-range electrostatics. PET-MAD's energies favour large dipoles more than r²SCAN's do, so it probably exaggerates differences between layers. The slab's free faces can set its gap. The melt's height is fixed by an assumed volume for each oxide, which the added thickness mostly repeats.", "note": "This is one small glass. Its step scatters from glass to glass by 0.6 to 1.2 V, depending on the layer, so only the mean of many is a prediction. A state's shares are of its weight inside VASP's PAW spheres, and another division would give other shares.", "zero_of_the_shifts": "The blank only adds HfO₂ to HfO₂, which should shift nothing, yet its vacuum step lies 0.26 ± 0.05 V from that of the stack with no layer, for an unknown cause. So the zero of these shifts is unsure by about that much, and those from the blank were mostly more negative than the measured ones.", "threshold_shift_of_all_cells_V": {"mean": -1.179, "standard_error": 0.086, "cells": 127, "mean_from_the_stack_with_no_layer": -0.911}, "r2SCAN": {"vacuum_step_hafnia_less_silica_eV": -0.172, "slab_gap_eV": 4.247, "highest_filled_state_shares": {"O": 0.91, "Si": 0.0, "Hf": 0.06, "Ba": 0.03, "Yb": 0.0}, "lowest_empty_state_shares": {"O": 0.17, "Si": 0.02, "Hf": 0.77, "Ba": 0.01, "Yb": 0.02}, "threshold_shift_V": -0.595, "largest_force_left_eV_per_angstrom": 0.207, "dopants": {"Ba": {"effective_coordination_number": 6.34, "oxygen_bond_angstrom": 2.761, "share_of_its_oxygens_on_Si": 0.38, "share_of_its_oxygens_on_Hf": 0.65}, "Yb": {"effective_coordination_number": 5.69, "oxygen_bond_angstrom": 2.219, "share_of_its_oxygens_on_Si": 0.17, "share_of_its_oxygens_on_Hf": 0.83}}, "Si_O_Si_bridges": 45, "oxygens_on_one_Si": 6, "O_O_bonds": 0}, "structure_from_the_learned_potentials": {"cell_angstrom": [10.5, 10.5, 29.0], "elements": "O Si Si O O Si Si O O Si O O O O O O Si Si O O O O O Si O O O O O Si O O Si Si Si O O O O O Si O Si O O Si O Si O O O O O O Si Si Si O Si O Si O O O O O Si Si Si O O O O O Hf O O O O O Hf O Hf O Hf O O O O Hf O O O O O Hf O Hf Hf O Hf O O Hf Hf O O O O Hf O O Hf O O Hf Hf O Hf Hf O Hf Hf O O O Hf O O O O Hf O Hf O O Hf Hf O O O O O O Ba Ba Ba O Ba O Ba Yb O O O O O Yb O O Ba", "tags": "10001001011011011111001100001111101001110010110010011001110010110010011122221221212122121122222112222121121211221221121211111121211221122211111111111111111111111", "positions_angstrom": [[0.774, 2.362, 10.528], [0.858, 0.258, 6.408], [0.683, 7.931, 6.06], [0.767, 7.976, 7.69], [5.321, 3.642, 11.271], [5.648, 7.048, 6.315], [1.409, 3.101, 6.473], [5.306, 6.052, 12.422], [6.904, 7.275, 5.263], [6.188, 4.688, 12.265], [1.365, 6.838, 11.387], [8.52, 2.298, 7.936], [3.396, 2.215, 10.102], [5.443, 0.439, 11.687], [2.857, 6.079, 7.78], [0.524, 8.734, 14.868], [2.27, 8.215, 11.351], [4.906, 2.929, 9.873], [10.357, 4.665, 11.144], [1.796, 9.239, 12.513], [10.346, 3.455, 6.215], [1.143, 9.414, 5.526], [4.437, 2.865, 16.695], [9.18, 9.153, 11.085], [4.306, 6.373, 5.659], [8.108, 4.556, 6.714], [7.948, 8.412, 7.347], [8.141, 2.042, 5.463], [7.903, 10.164, 11.02], [7.578, 2.558, 9.227], [7.631, 5.14, 11.588], [2.087, 8.83, 9.856], [5.096, 7.135, 11.168], [8.178, 8.204, 5.726], [6.272, 9.848, 10.898], [1.36, 10.481, 7.931], [1.685, 6.778, 5.532], [1.006, 0.616, 14.19], [6.15, 9.516, 9.292], [3.781, 7.992, 11.841], [8.206, 0.493, 6.016], [6.148, 6.028, 7.463], [9.957, 3.075, 11.286], [6.993, 0.261, 7.111], [2.152, 4.601, 9.966], [0.605, 9.673, 13.551], [1.627, 2.932, 8.06], [8.802, 3.104, 6.539], [10.099, 9.419, 9.751], [5.395, 8.51, 7.044], [6.852, 3.969, 8.965], [8.573, 2.596, 10.508], [3.968, 6.444, 10.098], [9.749, 0.4, 6.53], [2.838, 5.842, 6.186], [1.986, 2.899, 9.623], [7.848, 6.362, 10.494], [6.325, 6.712, 10.093], [6.639, 9.308, 7.779], [1.596, 1.596, 5.84], [1.362, 5.226, 11.47], [2.412, 4.269, 5.9], [8.756, 7.58, 11.072], [6.097, 1.843, 9.461], [9.667, 7.594, 5.537], [8.064, 9.692, 5.021], [3.453, 5.372, 9.093], [0.899, 9.18, 8.781], [7.376, 5.182, 8.031], [8.447, 5.917, 9.024], [2.104, 4.587, 12.688], [4.355, 4.064, 8.783], [4.567, 6.433, 22.167], [4.237, 8.182, 23.978], [3.088, 9.932, 23.552], [7.046, 4.683, 23.932], [4.337, 6.501, 16.14], [9.49, 8.185, 23.975], [7.088, 9.936, 21.972], [9.627, 9.605, 17.33], [0.424, 1.183, 22.446], [7.418, 7.546, 15.472], [5.681, 4.682, 22.454], [9.279, 3.128, 18.748], [3.091, 2.932, 23.55], [1.793, 4.688, 23.928], [0.43, 6.559, 17.86], [7.094, 6.427, 21.971], [7.154, 10.014, 17.3], [6.656, 9.881, 19.465], [4.564, 2.933, 22.159], [4.563, 9.935, 22.168], [9.815, 6.436, 22.162], [1.792, 1.183, 23.918], [9.489, 4.688, 23.979], [10.068, 9.767, 19.464], [0.406, 8.137, 20.369], [8.344, 6.433, 23.555], [5.679, 1.185, 22.457], [9.487, 1.178, 23.974], [8.342, 2.934, 23.56], [1.318, 9.692, 18.473], [1.839, 2.937, 21.966], [0.801, 2.923, 19.63], [4.179, 7.836, 17.598], [7.094, 2.933, 21.974], [2.572, 2.38, 19.053], [9.815, 2.937, 22.17], [0.387, 1.044, 20.312], [9.811, 4.837, 17.645], [9.809, 9.933, 22.157], [7.048, 8.182, 23.924], [2.471, 2.628, 16.983], [1.839, 9.93, 21.965], [1.843, 6.432, 21.966], [5.219, 0.968, 16.796], [7.008, 6.626, 19.761], [4.233, 1.187, 23.978], [8.032, 8.112, 17.154], [3.091, 6.432, 23.553], [9.574, 4.387, 15.81], [8.676, 1.077, 17.243], [1.361, 6.583, 19.606], [4.866, 9.848, 18.172], [5.803, 8.208, 20.382], [8.403, 0.594, 19.401], [0.43, 4.687, 22.451], [6.861, 2.09, 17.627], [1.796, 8.185, 23.922], [1.923, 3.309, 15.195], [8.241, 6.054, 18.165], [8.342, 9.932, 23.554], [7.045, 1.187, 23.933], [1.29, 9.979, 16.5], [3.178, 7.011, 19.061], [4.235, 4.678, 23.973], [0.428, 8.186, 22.447], [5.677, 8.184, 22.454], [8.28, 8.459, 19.451], [0.555, 4.818, 20.314], [6.351, 4.754, 20.062], [5.85, 1.094, 20.274], [2.985, 0.719, 16.6], [0.367, 1.469, 16.907], [6.303, 4.841, 16.099], [3.164, 0.159, 19.931], [3.38, 2.11, 13.367], [6.198, 7.439, 18.015], [1.846, 6.184, 15.258], [9.804, 9.583, 12.533], [7.35, 1.49, 13.174], [7.236, 2.739, 19.721], [2.795, 8.606, 16.364], [8.605, 1.481, 15.36], [1.17, 4.029, 17.868], [9.793, 2.622, 12.788], [6.086, 8.434, 11.702], [10.418, 2.55, 14.863], [5.429, 0.548, 14.947], [6.314, 3.897, 13.633], [5.299, 8.495, 14.255]]}, "structure_after_r2SCAN": {"cell_angstrom": [10.5, 10.5, 29.0], "elements": "O Si Si O O Si Si O O Si O O O O O O Si Si O O O O O Si O O O O O Si O O Si Si Si O O O O O Si O Si O O Si O Si O O O O O O Si Si Si O Si O Si O O O O O Si Si Si O O O O O Hf O O O O O Hf O Hf O Hf O O O O Hf O O O O O Hf O Hf Hf O Hf O O Hf Hf O O O O Hf O O Hf O O Hf Hf O Hf Hf O Hf Hf O O O Hf O O O O Hf O Hf O O Hf Hf O O O O O O Ba Ba Ba O Ba O Ba Yb O O O O O Yb O O Ba", "tags": "10001001011011011111001100001111101001110010110010011001110010110010011122221221212122121122222112222121121211221221121211111121211221122211111111111111111111111", "positions_angstrom": [[0.764, 2.306, 10.478], [0.858, 0.258, 6.408], [0.683, 7.931, 6.06], [0.767, 7.976, 7.69], [5.308, 3.615, 11.195], [5.648, 7.048, 6.315], [1.409, 3.101, 6.473], [5.339, 5.98, 12.39], [6.904, 7.275, 5.263], [6.197, 4.597, 12.219], [1.316, 6.827, 11.163], [8.52, 2.298, 7.936], [3.398, 2.154, 10.066], [5.447, 0.449, 11.626], [2.857, 6.079, 7.78], [0.59, 8.617, 14.769], [2.275, 8.163, 11.25], [4.893, 2.876, 9.819], [10.329, 4.619, 11.025], [1.772, 9.18, 12.387], [10.346, 3.455, 6.215], [1.143, 9.414, 5.526], [4.59, 2.681, 16.497], [9.184, 9.095, 11.086], [4.306, 6.373, 5.659], [8.108, 4.556, 6.714], [7.948, 8.412, 7.347], [8.141, 2.042, 5.463], [7.894, 10.085, 10.993], [7.568, 2.549, 9.219], [7.644, 5.071, 11.559], [2.147, 8.842, 9.78], [5.107, 7.067, 11.141], [8.178, 8.204, 5.726], [6.257, 9.816, 10.879], [1.36, 10.481, 7.931], [1.685, 6.778, 5.532], [1.099, 0.508, 14.112], [6.132, 9.506, 9.275], [3.753, 7.875, 11.791], [8.206, 0.493, 6.016], [6.148, 6.028, 7.463], [9.964, 3.029, 11.234], [6.993, 0.261, 7.111], [2.175, 4.548, 9.955], [0.639, 9.586, 13.48], [1.627, 2.932, 8.06], [8.802, 3.104, 6.539], [10.112, 9.379, 9.761], [5.395, 8.51, 7.044], [6.852, 3.969, 8.965], [8.56, 2.543, 10.499], [4.029, 6.368, 10.043], [9.749, 0.4, 6.53], [2.838, 5.842, 6.186], [1.993, 2.852, 9.613], [7.881, 6.308, 10.493], [6.37, 6.693, 10.082], [6.639, 9.308, 7.779], [1.596, 1.596, 5.84], [1.307, 5.229, 11.383], [2.412, 4.269, 5.9], [8.775, 7.522, 11.09], [6.095, 1.818, 9.389], [9.667, 7.594, 5.537], [8.064, 9.692, 5.021], [3.458, 5.312, 9.061], [0.899, 9.18, 8.781], [7.376, 5.182, 8.031], [8.474, 5.895, 9.008], [2.008, 4.686, 12.662], [4.334, 3.994, 8.71], [4.589, 6.22, 21.854], [4.259, 7.97, 23.665], [3.11, 9.72, 23.239], [7.068, 4.47, 23.619], [4.42, 6.3, 15.975], [9.512, 7.973, 23.662], [7.11, 9.724, 21.659], [9.722, 9.492, 17.151], [0.447, 0.97, 22.133], [7.57, 7.456, 15.243], [5.703, 4.47, 22.14], [9.34, 2.912, 18.413], [3.113, 2.72, 23.237], [1.816, 4.476, 23.615], [0.522, 6.395, 17.635], [7.116, 6.214, 21.657], [7.243, 9.879, 17.106], [6.738, 9.693, 19.259], [4.586, 2.72, 21.846], [4.585, 9.723, 21.854], [9.838, 6.224, 21.849], [1.814, 0.97, 23.605], [9.511, 4.476, 23.666], [10.142, 9.565, 19.247], [0.434, 7.901, 20.091], [8.366, 6.221, 23.242], [5.701, 0.973, 22.144], [9.509, 0.966, 23.661], [8.365, 2.722, 23.247], [1.418, 9.444, 18.287], [1.861, 2.724, 21.653], [0.882, 2.718, 19.33], [4.271, 7.64, 17.413], [7.117, 2.721, 21.661], [2.701, 2.27, 18.863], [9.837, 2.724, 21.857], [0.463, 0.853, 20.017], [9.922, 4.696, 17.424], [9.831, 9.721, 21.844], [7.07, 7.97, 23.611], [2.635, 2.488, 16.804], [1.861, 9.718, 21.652], [1.865, 6.22, 21.652], [5.352, 0.776, 16.642], [7.089, 6.439, 19.475], [4.256, 0.975, 23.665], [8.146, 7.992, 16.936], [3.113, 6.22, 23.24], [9.808, 4.331, 15.57], [8.826, 0.966, 17.108], [1.437, 6.366, 19.382], [4.963, 9.638, 17.968], [5.861, 7.994, 20.087], [8.476, 0.418, 19.208], [0.452, 4.475, 22.138], [6.961, 1.927, 17.408], [1.818, 7.972, 23.609], [2.112, 3.132, 15.008], [8.351, 5.899, 17.92], [8.364, 9.72, 23.241], [7.067, 0.975, 23.62], [1.433, 9.826, 16.358], [3.239, 6.796, 18.827], [4.258, 4.466, 23.66], [0.451, 7.974, 22.134], [5.699, 7.972, 22.141], [8.355, 8.279, 19.208], [0.559, 4.603, 20.01], [6.439, 4.564, 19.731], [5.901, 0.913, 19.99], [3.126, 0.57, 16.472], [0.548, 1.327, 16.83], [6.378, 4.664, 16.03], [3.234, 0.012, 19.661], [3.631, 1.787, 13.334], [6.302, 7.258, 17.733], [1.892, 5.987, 15.083], [9.792, 9.554, 12.525], [7.471, 1.369, 13.15], [7.315, 2.544, 19.463], [2.949, 8.48, 16.158], [8.789, 1.392, 15.241], [1.283, 3.879, 17.619], [9.855, 2.576, 12.736], [6.034, 8.409, 11.668], [10.597, 2.446, 14.744], [5.532, 0.388, 14.784], [6.327, 3.746, 13.55], [5.372, 8.27, 14.23]]}, "run_times": ["melt and quench of 2 cells with the learned potential PET-MAD, 64 runs (161 atoms): 2,278 to 5,481 s each on 4 vCPUs (AMD EPYC, Intel Xeon).", "r²SCAN relaxation in VASP, 127 runs (161 atoms): 1,347 to 9,140 s each on 16 vCPUs (AMD EPYC, Intel Xeon).", "HSE06 single point in VASP, 4 runs (161 atoms): 1,898 to 2,344 s each on 16 vCPUs (AMD EPYC)."]}